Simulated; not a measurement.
{"formula": "C16H34N6O4S2", "space_group": "P-1", "property": "relaxed structure and formation energy", "method": {"name": "r²SCAN+rVV10", "program": "dft", "known_error": "On molecular and organic crystals with hydrogen in our tests, none with a Hubbard U, it put 14 formation energies 0.1 eV per atom below their measured enthalpies, and made volumes 5% too small, on average. Its competing phases and elements may have used any of our builds. Put on one zero, their energies agreed within 0.13 meV per atom in nine of ten, but about one magnetic run in fifty ended in another state."}, "notes": ["The hull is built from a list of measured and predicted phases of these elements, in the same method. Most of those were relaxed by a learned potential and then loosely by DFT, which in a few left the potential's cell as it was.", "The formation energy leaves out zero-point energy, which matters with so much hydrogen, and in our tests those of compounds rich in N–H bonds lay 0.06 to 0.19 eV per atom below their measured enthalpies.", "The cohesive energy is relative to free atoms, and not to free molecules.", "An organic compound can lie far above the hull and still keep, since its bonds change only over high barriers.", "The groups are judged by their atoms' distances, and leave out bonds to metals.", "A label such as C1 counts that element's sites, in the structure's order.", "The formation energy is relative to graphite, H₂ molecules, O₂ molecules, N₂ molecules and orthorhombic S₈.", "Our list of phases has no other structure of this formula, so none was compared.", "In a crystal of molecules, the gap in r²SCAN+rVV10 was typically 35 to 45% narrower than by G₀W₀ in our tests."], "structure": {"cell": {"a": 7.476, "b": 8.329, "c": 9.864, "alpha": 117.21, "beta": 97.56, "gamma": 99.93}, "sites": [["C", "2i", 0.0599, 0.1992, 0.4642], ["C", "2i", 0.0784, 0.6993, 0.9153], ["C", "2i", 0.2159, 0.8497, 0.0624], ["C", "2i", 0.2524, 0.7795, 0.5813], ["C", "2i", 0.2525, 0.2963, 0.4698], ["C", "2i", 0.255, 0.5827, 0.4693], ["C", "2i", 0.262, 0.8093, 0.1932], ["C", "2i", 0.3322, 0.2151, 0.9782], ["H", "2i", 0.03, 0.2468, 0.1224], ["H", "2i", 0.0409, 0.2586, 0.5843], ["H", "2i", 0.0474, 0.0493, 0.4181], ["H", "2i", 0.0113, 0.5858, 0.9328], ["H", "2i", 0.1189, 0.5078, 0.3852], ["H", "2i", 0.148, 0.642, 0.8191], ["H", "2i", 0.1336, 0.7788, 0.2293], ["H", "2i", 0.1665, 0.9484, 0.8544], ["H", "2i", 0.2695, 0.8689, 0.5274], ["H", "2i", 0.2739, 0.2534, 0.3515], ["H", "2i", 0.3143, 0.6841, 0.1521], ["H", "2i", 0.3523, 0.2527, 0.5289], ["H", "2i", 0.363, 0.5816, 0.4037], ["H", "2i", 0.3677, 0.8414, 0.6858], ["H", "2i", 0.3674, 0.9256, 0.2926], ["H", "2i", 0.4737, 0.5371, 0.8772], ["H", "2i", 0.494, 0.307, 0.1962], ["O", "2i", 0.0823, 0.7788, 0.6325], ["O", "2i", 0.2921, 0.4945, 0.5603], ["N", "2i", 0.2523, 0.0468, 0.9618], ["N", "2i", 0.2976, 0.0114, 0.0832], ["N", "2i", 0.4542, 0.3406, 0.1127], ["S", "2i", 0.2691, 0.2602, 0.8302]], "relaxed_in": "r²SCAN+rVV10", "before_relaxation": {"source": "a measured one from the Crystallography Open Database", "space_group": "P-1", "cell": {"a": 7.847, "b": 8.594, "c": 9.867, "alpha": 115.61, "beta": 98.08, "gamma": 104.03}, "sites": [["C", "2i", 0.064, 0.2163, 0.4666], ["C", "2i", 0.0963, 0.7004, 0.9308], ["C", "2i", 0.2266, 0.8627, 0.078], ["C", "2i", 0.2431, 0.7912, 0.5891], ["C", "2i", 0.249, 0.327, 0.4746], ["C", "2i", 0.2486, 0.6077, 0.4774], ["C", "2i", 0.2755, 0.8335, 0.2149], ["C", "2i", 0.3297, 0.2172, 0.9842], ["H", "2i", 0.0194, 0.2786, 0.0903], ["H", "2i", 0.0471, 0.2629, 0.5729], ["H", "2i", 0.0559, 0.0866, 0.4268], ["H", "2i", 0.0738, 0.5906, 0.9431], ["H", "2i", 0.1297, 0.5332, 0.396], ["H", "2i", 0.1493, 0.6828, 0.8432], ["H", "2i", 0.1639, 0.7883, 0.2402], ["H", "2i", 0.174, 0.968, 0.884], ["H", "2i", 0.2532, 0.8698, 0.539], ["H", "2i", 0.2556, 0.2977, 0.3672], ["H", "2i", 0.3383, 0.7431, 0.189], ["H", "2i", 0.344, 0.2927, 0.521], ["H", "2i", 0.3455, 0.6232, 0.4252], ["H", "2i", 0.3488, 0.8517, 0.6835], ["H", "2i", 0.3564, 0.9498, 0.3053], ["H", "2i", 0.487, 0.555, 0.88], ["H", "2i", 0.492, 0.32, 0.19], ["O", "2i", 0.0771, 0.7729, 0.6341], ["O", "2i", 0.2859, 0.5191, 0.5655], ["N", "2i", 0.2495, 0.053, 0.9719], ["N", "2i", 0.2987, 0.0241, 0.0976], ["N", "2i", 0.4562, 0.3448, 0.1162], ["S", "2i", 0.2646, 0.2553, 0.8333]]}}, "values": {"formation_energy_eV_per_atom": -0.213, "energy_above_hull_meV_per_atom": 197, "cohesive_energy_eV_per_atom": 4.23, "band_gap_eV": 3.32, "gap_is_direct": true, "least_direct_gap_eV": 3.32, "density_g_per_cm3": 1.39, "volume_Å3_per_atom": 8.42, "magnetic_order": "none", "covalent_groups_of_non_metals_per_formula_unit": {"C8H16O4": 1, "C4H9N3S": 2}, "dimensions_of_bonding": 0, "is_polar": false, "nearest_neighbours_Å": {"H–N": 1.01, "C–H": 1.09, "C–N": 1.29, "C–O": 1.42, "C–S": 1.7}, "neighbours": {"C1, C4, C5 and C6": "2 H at 1.09 to 1.10 Å (107 to 108° apart), 1 O at 1.42 to 1.43 Å and 1 C at 1.51 Å (O–C–C 107 to 112°)", "C2 and C7": "3 H at 1.09 to 1.10 Å and 1 C at 1.49 Å", "C3": "1 N at 1.29 Å and 2 C at 1.49 Å", "C8": "2 N at 1.33 and 1.35 Å (118° apart) and 1 S at 1.70 Å", "H1, H2, H3, H4, H5, H6, H7, H9, H10, H11, H12, H13, H14 and H15": "1 C at 1.09 to 1.10 Å", "H8": "1 N at 1.03 Å, facing 1 O at 1.92 Å (N–H···O 161°)", "H16": "1 N at 1.02 Å, facing 1 S at 2.34 Å (N–H···S 171°)", "H17": "1 N at 1.01 Å, facing 1 O at 2.35 Å (N–H···O 126°)", "O1 and O2": "2 C at 1.42 to 1.43 Å (112 to 114° apart)", "N1": "1 H at 1.03 Å, 1 C at 1.35 Å and 1 N at 1.37 Å (C–N–N 120°)", "N2": "1 C at 1.29 Å and 1 N at 1.37 Å (C–N–N 117°)", "N3": "2 H at 1.01 and 1.02 Å (119° apart) and 1 C at 1.33 Å", "S": "1 C at 1.70 Å"}, "lowest_mixture_of_other_formulas": [{"formula": "(NH4)2S", "space_group": "Fm-3m", "share_of_atoms": 0.355, "formation_energy_eV_per_atom": -0.377, "structure_is_from": "OQMD"}, {"formula": "C", "share_of_atoms": 0.242}, {"formula": "NH3·H2O", "space_group": "Pbca", "share_of_atoms": 0.226, "formation_energy_eV_per_atom": -0.675}, {"formula": "H2O", "space_group": "R-3", "share_of_atoms": 0.097, "formation_energy_eV_per_atom": -1.067, "structure_is_from": "the Materials Project"}, {"formula": "CH4", "space_group": "I-43m", "share_of_atoms": 0.081, "formation_energy_eV_per_atom": -0.258, "structure_is_from": "the Materials Project"}], "energy_above_that_mixture_meV_per_atom": 197}, "measured": ["Measured at 143 K: a = 7.847 Å, b = 8.594 Å, c = 9.867 Å, α = 115.61°, β = 98.08° and γ = 104.03° (Moers et al., Acta Crystallographica C, 1999; COD 2008867). The relaxed volume is 6.5% smaller. In the measured cell, the relaxed fractional coordinates put every atom but H within 0.26 Å of its measured place, and every H within 0.51 Å. A measured place of H is often rough, above all where it was found with X-rays, which hardly see H and put it too near the atom that it is bonded to."], "notes_on_the_results": {"notes": ["DFT reaches this structure both by itself and after a learned potential has taken the relaxation's first steps. No distortion of lower symmetry was looked for, except any that an order of spins or orbitals brings, so the crystal may be unstable against one.", "Its volume ends 7% smaller than in the measured structure from which it began. The calculation leaves out thermal and zero-point expansion.", "The strongest bonds, judged by their lengths, form separate C₈H₁₆O₄ and C₄H₉N₃S groups, and the shortest contact between those is H–O at 1.92 Å. Between atoms other than H it is O–N at 2.91 Å.", "No moments survive from a start with parallel spins.", "The band gap is direct, at the zone-boundary point k = (0, 0.5, −0.5). The valence bands are as high at the zone-boundary point k = (0, 0.5, 0), to within 0.01 eV. Here k is in the reciprocal axes of the conventional cell."]}, "run_times": {"relaxation_and_ground_state": ["The learned potential PET-MAD, first guess at the structure, which DFT may not use (62 atoms): 24 s on 4 vCPUs (Intel Xeon).", "r²SCAN+rVV10 single point, 2 runs (62 atoms, 18 k-points, spin-polarised): 12 to 13 s each on 16 vCPUs (AMD EPYC).", "r²SCAN+rVV10 relaxation, 5 runs (62 atoms): from 8 s (12 k-points, 2 steps) to 43 s (18 k-points, 18 steps) on 16 vCPUs (AMD EPYC), summing to 2.1 min.", "r²SCAN+rVV10 single point with band energies, 2 runs (62 atoms, 3×3×3 k-mesh): 10 s (bands at 14 k-points) and 21 s (bands at 88 k-points) on 16 vCPUs (AMD EPYC).", "Together these used 50 vCPU-minutes."]}}